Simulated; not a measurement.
{"formula": "ScTa2Ru2", "space_group": "Cmcm", "property": "electric field gradients and quadrupole couplings", "method": {"name": "r²SCAN", "program": "dft", "known_error": "In our tests on 74 crystals, 83 quadrupole couplings of various elements lay typically 10% from the measured ones, and within 25% four times in five, though small ones can be far off."}, "notes": ["The gradients are for atoms at rest. Vzz is the tensor's principal value of largest size. A coupling is the size of eQVzz/h, for the isotope's tabulated quadrupole moment Q (Stone, IAEA, INDC(NDS)-0833, 2021). A site's number counts its element's sites in the structure's order.", "Spin–orbit coupling is left out, which can move the gradients at and beside Ta. In our tests it moved some heavy elements' by next to nothing, and Bi's in Bi₂Se₃ by over half."], "caution": "Some of these results are doubtful; see the notes after them.", "structure": {"cell": {"a": 3.167, "b": 22.969, "c": 4.518}, "sites": [["Sc", "4c", 0, 0.1461, 0.25], ["Ta", "4c", 0, 0.756, 0.25], ["Ta", "4c", 0, 0.9502, 0.25], ["Ru", "4c", 0, 0.3549, 0.25], ["Ru", "4c", 0, 0.5451, 0.25]], "relaxed_in": "r²SCAN", "starting_structure": "a calculated one from the Alexandria database"}, "values": {"sites": {"Sc": {"Vzz_1e21_V_per_m2": 1.55, "asymmetry": 0.87, "Vzz_axis": "along a", "isotope": "45Sc", "quadrupole_coupling_size_MHz": 8.26, "highest_NQR_line_MHz": 1.63}, "Ta1": {"Vzz_1e21_V_per_m2": -15.5, "asymmetry": 0.38, "isotope": "181Ta", "quadrupole_coupling_size_MHz": 1185, "highest_NQR_line_MHz": 250}, "Ta2": {"Vzz_1e21_V_per_m2": 3.64, "asymmetry": 0.4, "isotope": "181Ta", "quadrupole_coupling_size_MHz": 279, "highest_NQR_line_MHz": 58.7}, "Ru1": {"Vzz_1e21_V_per_m2": 2.16, "asymmetry": 0.0, "isotope": "101Ru", "quadrupole_coupling_size_MHz": 24.1, "highest_NQR_line_MHz": 7.22}, "Ru2": {"Vzz_1e21_V_per_m2": 2.94, "asymmetry": 0.99, "isotope": "101Ru", "quadrupole_coupling_size_MHz": 32.7, "highest_NQR_line_MHz": 8.68}}}, "ground_state": {"method": "r²SCAN", "program": "dft", "energy_above_hull_meV_per_atom": 66, "magnetic_order": "none"}, "notes_on_the_results": {"notes": ["At Ta1, Ta2, Ru1 and Ru2, a coarser mesh of k-points may change the gradient by up to a quarter, or by 0.04 × 10²¹ V/m² where it is small.", "Where the asymmetry is near 1, Vzz's sign and axis say little."]}, "run_times": {"this_property": ["r²SCAN single point with electric field gradients, 2 runs (10 atoms): 17 s (1,120 k-points) and 27 s (2,700 k-points) on 16 vCPUs (AMD EPYC)."]}}